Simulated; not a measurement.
{"formula": "Nb2Co3Ir3", "space_group": "P-6m2", "property": "plasma frequency and Fermi velocity", "method": {"name": "r²SCAN", "program": "The DFT code and BoltzTraP2 26.3.1", "known_error": "In our tests on 28 metals, its plasma frequencies missed the measured ones by 13% in the median and were mostly too high, most of all in the magnets Fe and FeSn, at 1.7 and 2.6 times the measured."}, "notes": ["BoltzTraP2 interpolated the bands from 1088 irreducible k-points. The sums over the Fermi surface are at 300 K, without spin–orbit coupling, averaged over magnetic domains. The plasma frequency is Drude's, unscreened. All electrons are taken to have one mean free path λ, which isn't calculated. Correlations that make electrons heavier are left out.", "These are the figures of the magnetic order that is given, and can change much with that order.", "The remaining notes are on the crystal's structure and ground state.", "r²SCAN puts the magnetic metals Cr, Fe and Co too low in energy beside many of their compounds, so one that has been made can seem unstable, most of all where that element is among its competing phases.", "r²SCAN can give a metal moments that are too large, or that the real one lacks, and can choose the wrong order."], "caution": "The crystal's structure or ground state is in some doubt; see the notes after the results.", "values": {"plasma_frequency_eV": 3.06, "rms_fermi_velocity_1e5_m_per_s": 3.14, "resistivity_times_mean_free_path_1e-16_ohm_m2": 19.8, "lowest_plasma_frequency_eV": 2.81, "highest_plasma_frequency_eV": 3.17, "resistivity_times_mean_free_path_along_best_axis_1e-16_ohm_m2": 19.7, "resistivity_times_mean_free_path_along_worst_axis_1e-16_ohm_m2": 20.2}, "structure": {"cell": {"a": 5.448, "c": 4.303}, "sites": [["Nb", "1a", 0, 0, 0], ["Nb", "1d", "1/3", "2/3", 0.5], ["Co", "3j", 0.4999, 0.5001, 0], ["Ir", "3k", 0.8279, 0.1721, 0.5]], "relaxed_in": "r²SCAN", "starting_structure": "a calculated one from the Open Quantum Materials Database"}, "ground_state": {"method": "r²SCAN", "program": "dft", "energy_above_hull_meV_per_atom": 9, "magnetic_order": "antiferromagnetic"}, "notes_on_the_results": {"notes": ["The plasma frequency is 3.17 eV in the ab plane and 2.81 along c, with a root mean square of 3.06. On their own k-mesh, these sums have 0.50 states per eV and atom at the Fermi level.", "The resistivity times λ is 19.7 × 10⁻¹⁶ Ω m² in the ab plane and 20.2 along c, with a harmonic mean of 19.8.", "The remaining notes are on the crystal's structure and ground state.", "A non-collinear magnetic order, of which none was calculated, is likely to be lower.", "In its magnetic order, a distortion strains the crystal by up to 0.3% and shifts atoms by up to 0.03 Å, which is averaged out in the structure that is given."]}, "run_times": {"this_property": ["r²SCAN single point with band energies, 10 runs (16 atoms, 392 k-points, spin-polarised): from 44 s (bands at 162 k-points) to 3.4 min (bands at 320 k-points) on 16 vCPUs, summing to 21 min.", "BoltzTraP2, band interpolation and Boltzmann transport, 4 runs (16 atoms, 16 bands): from 5 s (72 irreducible k-points) to 14 s (1,088 irreducible k-points) on 4 vCPUs (Intel Xeon), summing to 33 s.", "Together these used 5.5 vCPU-hours."]}}